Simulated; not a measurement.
{"formula": "Hg4BeSe5", "space_group": "I-4", "property": "spin–orbit splittings at the band edges", "method": {"name": "r²SCAN with spin–orbit coupling", "program": "dft", "known_error": "In our tests on 11 semiconductors with no atom heavier than tellurium, r²SCAN's split-off energies were typically 5% under the measured ones (in Carrier and Wei, arXiv:cond-mat/0403409), while its gaps are usually too narrow, and its spin splittings have had only one test against measurement (Sakano et al., arXiv:1205.3005)."}, "notes": ["The bands, and so the gap, were made self-consistent with spin–orbit coupling, with no atom moved.", "The ground state's gap with the coupling is from another run, whose band edges were sought in another way.", "The remaining notes are on the crystal's structure and ground state.", "With spin–orbit coupling a gap in r²SCAN+rVV10 is usually too narrow, so it needn't be nearer the real one than the gap without."], "caution": "Some of these results are doubtful; see the notes after them.", "structure": {"cell": {"a": 9.336, "c": 5.957}, "sites": [["Hg", "8g", 0.1011, 0.2874, 0.4983], ["Be", "2a", 0, 0, 0], ["Se", "2c", 0, 0.5, 0.25], ["Se", "8g", 0.0843, 0.8201, 0.789]], "relaxed_in": "r²SCAN+rVV10", "starting_structure": "a calculated one, made by putting other elements into a structure from the Materials Project or the Crystallography Open Database and relaxing it with the learned potential PET-OMat"}, "values": {"r²SCAN_gap_without_the_coupling_eV": 0.16, "r²SCAN_gap_with_the_coupling_eV": 0.07, "valence_top_at": "Γ", "conduction_bottom_at": "Γ", "valence_spin_splitting_meV": 0, "valence_spin_splitting_coefficient_α_eV_Å": 0.57, "conduction_spin_splitting_meV": 0, "conduction_spin_splitting_coefficient_α_eV_Å": 0.53}, "ground_state": {"method": "r²SCAN+rVV10", "program": "dft", "energy_above_hull_meV_per_atom": 35, "magnetic_order": "none"}, "notes_on_the_results": {"notes": ["In so narrow a gap the coupling may have inverted the bands, which this calculation doesn't check.", "r²SCAN's gap with the coupling, 0.07 eV, is well under HSE06's with spin–orbit coupling, 0.50, which can make the spin splittings many times too large.", "Without the coupling, the valence edge at Γ has three levels within 54 meV. With it, the second pair of levels there lies 30 meV lower than the first, and the third 287 meV lower. The closest fit to one threefold level has a split-off energy of 268 meV. That doesn't count as a value, since the coupling may have carried them past the other edge.", "Without the coupling, the conduction edge isn't a threefold level that lies clear of the other bands, so it gets no split-off energy.", "Spins at the valence edge: the band's two branches lie within 1 meV of each other. Near Γ they part by 2αk, with a linear coefficient α of 0.57 eV Å across [0 0 1] and next to nothing along it. The two branches carry next to no spin. What they have is about 7% of a full spin, and its share on one axis, 50%, doesn't count.", "Spins at the conduction edge: the band's two branches lie within 1 meV of each other. Near Γ they part by 2αk, with a linear coefficient α of 0.53 eV Å across [0 0 1] and next to nothing along it. The spins turn the opposite way to k as k goes round the point, in Dresselhaus's pattern. Their component along any one axis makes up at most 50% of their squared length, with each direction of k weighted by its splitting squared. By the same measure, Rashba's pattern makes up 0%.", "The remaining notes are on the crystal's structure and ground state.", "In r²SCAN+rVV10, a gap as narrow as this crystal's is often half the real one, or less."]}, "run_times": {"this_property": ["r²SCAN single point, 2 runs (10 atoms): 8 s (32 k-points) and 15 s (160 k-points) on 4 vCPUs (AMD EPYC).", "r²SCAN single point with band energies (10 atoms, 96 k-points, bands at 91 k-points): 10 s on 16 vCPUs (AMD EPYC).", "r²SCAN single point with band energies, 2 runs (10 atoms, 96 k-points, bands at 3 k-points): 10 s each on 4 vCPUs (AMD EPYC).", "r²SCAN+SOC single point with band energies (10 atoms, 81 k-points, with a search for the band edges over many further k-points): 40 s on 16 vCPUs (AMD EPYC).", "Together these used 16 vCPU-minutes."]}}